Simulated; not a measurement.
{"material": "amorphous MgAl₂O₄", "defect": "Y in place of Al", "method": "These results are calculated by density functional theory, in the hybrid HSE06 unless a key names another functional. The film is modelled by 6 periodic cells, with no surface, which were chosen from 8 for a low energy and a wide gap. First the learned potential PET-MAD-S 1.6 quenched them from the melt at about 60 K/ps, with springs to keep hot anions from pairing. r²SCAN then aged each by keeping whichever of over 100 local disturbances lowered it, and r²SCAN+rVV10 relaxed it to zero stress. Plain r²SCAN then relaxed its atoms once more. Each site is a random Al atom of a cell. The film only relaxes about the defect, and isn't melted or annealed with it, so an impurity that was there during growth may be bonded otherwise. Our plane-wave PAW DFT code relaxed each charge at fixed volume and spin, first in r²SCAN (500 eV) from distorted starts and from the neighbouring charges' structures, and then in HSE06 (450 eV) from the best of those, at the k-point (¼, ¼, ¼), with Γ too for the band edges. Spin–orbit coupling and zero-point motion are left out. Charged cells have Kumagai and Oba's correction, and vertical levels that of Gake et al., both in our own code, with the film's dielectric constants from perturbation theory in r²SCAN, at Γ in one to three of its cells.", "known_error": "In our tests, mostly on vacancies, H and main-group guests in oxides and nitrides, a site's thermodynamic level in HSE06 moved by 0.05 eV in VASP at the same structures (root mean square), by 0.2 in a cell four times as large, and by 0.2 with 60% more starts, which moved a mean of six sites by 0.1. Most hardly moved, and a few by 1 eV or more. Those starts moved HSE06's vertical levels by 0.4 eV, and formation energies in both HSE06 and r²SCAN by 0.2, apart from two sites in Si₃N₄. Where we compared them, HSE06's gaps of such cells lay from about 1.5 eV under measured ones (SiO₂ and AlN) to about 1 over (Nb₂O₅), so whether a level near an edge is in a real film's gap isn't settled.", "check_against_measurements": "In HSE06, eleven vertical levels in amorphous oxides were 0.9 eV from measured absorption, photoemission and detrapping energies (root mean square), which misses our bar of 0.6, though an absorption also has the attraction that these leave out. The error in a change was 1.2 eV, against 2.1 for predicting none. HSE06's thermodynamic levels in two silicate glasses failed against redox potentials in melts: under 80% of pairs were in order, and changes were worse than predicting none. A melt compensates each charge and these cells don't, and the errors follow the defect's charge, by about 1 eV for each unit.", "definitions": "A level is the Fermi level at which two relaxed charges are equal in energy, whatever barrier lies between them. A vertical level keeps the atoms of its first charge, and has no attraction between electron and hole. Each method's edges are its own highest filled and lowest empty levels of the same cell with nothing added. They can be tail states, and they and the film's own traps can lie on the miscoordinated atoms that a fast quench leaves. U is the level at which a charge gains an electron less that at which it loses one. It is given only at sites where every carrier is on or beside the defect, and the spin on the Y changes in both steps with no bond between anions made or broken, so its mean needn't be the difference of the mean levels. A carrier counts as spread if under about half of it lies in a sphere of 15 atoms' volume. So small a cell can't hold a shallow, hydrogen-like state. A state with no unpaired electron is spin-restricted. Each method has its own state of each charge, which is the lowest that it found, except that one with a spread carrier has to be 0.7 eV lower to count, and one with a carrier trapped elsewhere 0.5 eV. Charges that weren't tried can be lower, as the film itself can trap further carriers. A bond is any contact within 0.45 Å of the covalent radii's sum that no third atom bridges at over 80°. Formation energies have the Fermi level at the method's own valence edge, and exchange atoms with hcp Y and fcc Al. They leave out what the glass itself gained, where undoing the defect shows a gain. If the Y held all the change, its formal valence would be the charge plus 3. An atom's spin or share is that in its Voronoi cell.", "charges_tried": ["+1", "0", "−1"], "site": "6 of 6", "place_angstrom": [5.14, 2.85, 4.36], "bonds_of_the_Al_that_was_there_in_r2scan": "O at 1.74, O at 1.76, O at 1.76, O at 1.77 Å", "the_host_cells_atoms_by_number_of_bonds_in_r2scan": {"Al": {"4": 23, "5": 6, "6": 1}, "Mg": {"4": 3, "5": 10, "6": 2}, "O": {"2": 1, "3": 36, "4": 23}}, "structure_before_relaxing_made_from_the_r2scan_host": {"lattice_angstrom": [[10.777, 0.455, 0.009], [0.46, 10.719, 0.26], [0.009, 0.255, 10.437]], "positions_angstrom": {"Al1": [5.58, 5.84, 9.17], "Al2": [3.42, 5.68, 2.55], "Al3": [3.19, 7.6, 10.4], "Al4": [10.91, 7.43, 4.45], "Al5": [8.45, 6.9, 9.33], "Al6": [9.54, 1.16, 0.2], "Al7": [2.92, 4.73, 9.94], "Al8": [7.82, 10.44, 2.09], "Al9": [3.44, 0.63, 5.79], "Al10": [1.06, 5.34, 6.93], "Al11": [5.1, 0.59, 8.4], "Al12": [5.46, 10.96, 3.28], "Al13": [1.21, 2.28, 7.05], "Al14": [6.69, 5.85, 2.71], "Al15": [1.05, 9.65, 5.52], "Al16": [4.01, 3.77, 7.15], "Al17": [10.53, 1.83, 4.26], "Al18": [8.96, 7.82, 1.98], "Al19": [1.14, 8.8, 1.33], "Al20": [8.56, 9.92, 9.48], "Al21": [2.88, 5.2, 4.97], "Al22": [10.39, 8.37, 7.39], "Al23": [2.62, 1.91, 9.52], "Al24": [9.21, 4.4, 7.42], "Al25": [1.63, 0.43, 1.91], "Al26": [6.62, 8.29, 3.85], "Al27": [11.25, 3.87, 10.9], "Al28": [7.09, 1.99, 6.51], "Al29": [5.28, 3.91, 1.31], "Mg30": [6.42, 8.4, 0.44], "Mg31": [6.76, 9.64, 7.0], "Mg32": [8.61, 10.13, 4.85], "Mg33": [3.24, 8.6, 4.04], "Mg34": [9.54, 4.7, 3.35], "Mg35": [6.44, 4.97, 5.8], "Mg36": [7.59, 2.41, 3.0], "Mg37": [1.14, 10.15, 9.04], "Mg38": [9.51, 1.0, 7.07], "Mg39": [8.37, 6.99, 5.31], "Mg40": [8.75, 4.52, 0.59], "Mg41": [4.3, 10.02, 1.06], "Mg42": [0.45, 5.89, 0.9], "Mg43": [6.89, 3.56, 8.7], "Mg44": [2.75, 2.63, 2.42], "O45": [10.46, 10.87, 4.7], "O46": [2.54, 9.39, 2.22], "O47": [1.3, 1.29, 8.51], "O48": [1.77, 8.66, 10.11], "O49": [1.33, 8.23, 4.53], "O50": [3.48, 6.61, 4.06], "O51": [3.31, 3.4, 8.81], "O52": [2.79, 4.26, 3.44], "O53": [5.02, 10.57, 7.17], "O54": [6.17, 4.46, 10.26], "O55": [7.74, 4.51, 2.29], "O56": [11.22, 9.96, 7.28], "O57": [10.61, 4.61, 1.73], "O58": [6.79, 0.56, 3.42], "O59": [9.0, 8.45, 8.53], "O60": [0.23, 3.79, 7.29], "O61": [2.77, 5.04, 6.8], "O62": [7.05, 7.43, 2.1], "O63": [9.5, 6.68, 3.57], "O64": [8.37, 9.09, 3.19], "O65": [1.2, 4.74, 10.0], "O66": [4.53, 8.32, 0.25], "O67": [2.71, 10.2, 5.5], "O68": [9.26, 2.89, 3.88], "O69": [8.2, 11.1, 6.63], "O70": [6.72, 2.97, 5.14], "O71": [2.91, 2.23, 6.52], "O72": [7.25, 8.64, 5.49], "O73": [3.59, 3.76, 0.94], "O74": [3.87, 0.73, 9.61], "O75": [3.85, 6.18, 9.47], "O76": [6.9, 10.19, 9.01], "O77": [8.41, 9.19, 0.7], "O78": [9.37, 0.44, 9.09], "O79": [1.0, 5.57, 5.15], "O80": [8.39, 5.31, 6.21], "O81": [0.62, 10.52, 1.11], "O82": [8.37, 2.8, 7.48], "O83": [9.88, 8.12, 5.76], "O84": [5.13, 9.24, 3.8], "O85": [0.14, 1.45, 6.0], "O86": [4.4, 1.28, 4.47], "O87": [6.14, 10.24, 1.61], "O88": [1.12, 1.51, 3.17], "O89": [9.79, 3.11, 10.33], "O90": [4.51, 4.16, 5.38], "O91": [5.55, 2.85, 2.65], "O92": [8.17, 1.18, 1.26], "O93": [6.62, 6.41, 4.37], "O94": [2.45, 6.37, 1.26], "O95": [9.14, 6.56, 0.51], "O96": [6.7, 7.16, 9.39], "O97": [1.72, 1.91, 0.62], "O98": [0.48, 6.57, 7.94], "O99": [3.46, 0.77, 2.1], "O100": [5.12, 5.5, 2.06], "O101": [5.79, 2.13, 7.78], "O102": [8.58, 5.16, 8.91], "O103": [5.59, 4.83, 7.69], "O104": [10.78, 8.09, 1.86], "Y105": [5.14, 2.85, 4.36]}}, "gap_in_hse06_ev": 5.0, "gap_in_r2scan_ev": 3.91, "levels": [{"charges": "+1/0", "above_valence_edge_in_hse06_ev": 1.13, "below_conduction_edge_in_hse06_ev": 3.88, "above_valence_edge_in_r2scan_ev": 0.38, "notes_on_hse06": ["Here a carrier lies mainly on the film's atoms beyond the defect's first neighbours at charge +1, in a trap that the film has anyway or that the defect made."]}, {"charges": "0/−1", "above_valence_edge_in_hse06_ev": 5.12, "below_conduction_edge_in_hse06_ev": -0.12, "above_valence_edge_in_r2scan_ev": 4.21, "notes_on_hse06": ["Here it lies above the conduction edge, so charge −1 is at best metastable.", "Here a carrier lies mainly on the film's atoms beyond the defect's first neighbours at charge −1, in a trap that the film has anyway or that the defect made."]}], "states_in_hse06": [{"charge": "+1", "unpaired_electrons": 1, "carriers": "some trapped elsewhere in the film", "lowest_of_the_charges_tried_at_fermi_levels": "below 1.13 eV", "formation_energy_in_r2scan_ev": -0.6, "correction_included_in_hse06_ev": 0.38, "bonds_of_the_added_Y": "O at 2.13, O at 2.17, O at 2.24, O at 2.28, O at 2.31, O at 2.34 Å", "atoms_with_most_spin": [{"atom": "O84", "spin": 0.55, "from_the_added_atom_angstrom": 4.6, "bonds": "Al at 1.79, Al at 2.05, Mg at 2.24 Å"}, {"atom": "O87", "spin": 0.44, "from_the_added_atom_angstrom": 4.9, "bonds": "Al at 1.81, Al at 1.94, Mg at 1.95, Mg at 2.32 Å"}], "other_minima": [{"uncorrected_energy_over_this_in_hse06_ev": 0.33, "unpaired_electrons": 1}], "unpaired_electrons_tried_in_either_method": [1], "starts": {"HSE06": 4, "r²SCAN": 10}, "largest_force_ev_per_angstrom": 0.037, "relaxed_positions_of_atoms_that_moved_over_0.15_angstrom": {"Al1": [5.77, 5.85, 9.39], "Al5": [8.76, 6.86, 9.23], "Al6": [9.6, 1.17, 0.03], "Al7": [2.87, 4.86, 10.12], "Al8": [7.94, 10.33, 1.98], "Al9": [3.49, 0.36, 5.8], "Al10": [0.83, 5.35, 7.06], "Al12": [5.62, 11.28, 3.16], "Al13": [1.27, 2.2, 6.91], "Al16": [3.98, 4.63, 7.52], "Al20": [8.58, 10.13, 9.65], "Al21": [2.8, 5.57, 5.15], "Al22": [10.22, 8.41, 7.37], "Al26": [6.73, 8.24, 3.74], "Al29": [5.2, 3.68, 1.39], "Mg30": [6.51, 8.31, 0.33], "Mg33": [3.18, 8.69, 3.88], "Mg36": [7.43, 2.59, 3.42], "Mg37": [1.27, 10.12, 8.86], "Mg40": [8.36, 4.48, 0.47], "Mg44": [2.02, 3.08, 2.41], "O47": [1.48, 1.29, 8.41], "O49": [1.28, 8.2, 4.37], "O51": [3.28, 3.59, 8.83], "O52": [2.82, 4.34, 3.67], "O53": [4.94, 10.43, 7.35], "O54": [6.23, 4.37, 10.42], "O56": [11.34, 9.76, 7.21], "O57": [11.11, 4.53, 1.93], "O58": [7.11, 0.63, 3.18], "O59": [8.96, 8.64, 8.57], "O61": [2.55, 5.6, 7.09], "O67": [2.76, 10.0, 5.42], "O70": [6.5, 3.1, 5.22], "O71": [2.85, 2.06, 6.11], "O73": [3.48, 3.76, 1.07], "O74": [3.93, 0.86, 9.73], "O77": [8.42, 8.96, 0.7], "O78": [9.6, 0.43, 8.94], "O79": [0.94, 5.65, 5.26], "O84": [5.29, 9.27, 3.41], "O86": [4.71, 0.81, 4.62], "O89": [9.66, 3.17, 10.52], "O90": [4.34, 4.71, 5.78], "O91": [5.51, 2.49, 2.59], "O92": [7.99, 0.7, 0.41], "O94": [2.57, 6.26, 1.2], "O95": [9.28, 6.35, 0.51], "O96": [6.95, 7.09, 9.49], "O98": [-0.28, 6.33, 7.98], "O100": [5.15, 5.23, 2.28], "O103": [5.71, 4.95, 7.87], "Y105": [4.37, 2.92, 4.55]}}, {"charge": "0", "unpaired_electrons": 0, "lowest_of_the_charges_tried_at_fermi_levels": "above 1.13 eV", "formation_energy_in_r2scan_ev": -0.22, "bonds_of_the_added_Y": "O at 2.09, O at 2.18, O at 2.19, O at 2.20, O at 2.32, O at 2.60 Å", "unpaired_electrons_tried_in_either_method": [0], "starts": {"HSE06": 2, "r²SCAN": 8}, "largest_force_ev_per_angstrom": 0.036, "relaxed_positions_of_atoms_that_moved_over_0.15_angstrom": {"Al1": [5.71, 5.91, 9.33], "Al5": [8.65, 6.88, 9.26], "Al9": [3.43, 0.43, 5.87], "Al10": [0.88, 5.33, 7.0], "Al16": [4.01, 4.38, 7.37], "Al21": [2.84, 5.46, 5.11], "Al27": [11.19, 3.96, 10.78], "Mg40": [8.39, 4.48, 0.43], "Mg44": [2.01, 3.09, 2.38], "O52": [2.86, 4.3, 3.61], "O53": [4.91, 10.47, 7.39], "O57": [11.09, 4.54, 1.89], "O61": [2.62, 5.42, 7.02], "O70": [6.53, 3.06, 5.22], "O71": [2.84, 2.15, 6.21], "O74": [3.89, 0.85, 9.72], "O84": [5.14, 9.12, 3.65], "O86": [4.59, 0.8, 4.66], "O90": [4.41, 4.62, 5.66], "O91": [5.63, 2.63, 2.49], "O95": [9.27, 6.42, 0.48], "O96": [6.88, 7.16, 9.5], "O98": [-0.09, 6.38, 7.94], "O100": [5.15, 5.34, 2.18], "O103": [5.67, 4.97, 7.83], "Y105": [4.52, 2.86, 4.36]}}, {"charge": "−1", "unpaired_electrons": 1, "carriers": "some trapped elsewhere in the film", "formation_energy_in_r2scan_ev": 3.99, "correction_included_in_hse06_ev": 0.01, "bonds_of_the_added_Y": "O at 2.09, O at 2.14, O at 2.15, O at 2.20, O at 2.31, O at 2.97, O at 3.00 Å", "atoms_with_most_spin": [{"atom": "Mg43", "spin": 0.36, "from_the_added_atom_angstrom": 5.1, "bonds": "O at 2.05, O at 2.05, O at 2.09, O at 2.13 Å"}, {"atom": "Al11", "spin": 0.1, "from_the_added_atom_angstrom": 4.9, "bonds": "O at 1.75, O at 1.77, O at 1.78, O at 1.87 Å"}], "unpaired_electrons_tried_in_either_method": [1], "starts": {"HSE06": 3, "r²SCAN": 10}, "largest_force_ev_per_angstrom": 0.027, "relaxed_positions_of_atoms_that_moved_over_0.15_angstrom": {"Al21": [2.91, 5.31, 5.12], "Al27": [11.2, 3.95, 10.74], "Al28": [6.97, 2.06, 6.31], "Al29": [5.24, 3.79, 1.2], "Mg34": [9.62, 4.66, 3.18], "Mg40": [8.35, 4.43, 0.37], "Mg43": [6.63, 3.27, 8.77], "Mg44": [1.97, 3.1, 2.34], "O52": [2.84, 4.24, 3.59], "O53": [4.89, 10.46, 7.33], "O54": [6.25, 4.58, 10.3], "O57": [11.09, 4.56, 1.84], "O61": [2.71, 4.99, 6.96], "O70": [6.66, 3.08, 4.96], "O71": [2.87, 2.22, 6.38], "O73": [3.49, 3.9, 1.01], "O81": [0.72, 10.58, 0.98], "O82": [8.22, 2.82, 7.42], "O84": [5.13, 9.09, 3.71], "O86": [4.53, 0.88, 4.59], "O90": [4.51, 4.46, 5.54], "O91": [5.74, 2.57, 2.25], "O92": [8.35, 1.05, 1.4], "O100": [5.16, 5.23, 2.3], "O101": [5.52, 2.19, 7.44], "Y105": [4.66, 2.9, 4.07]}}]}